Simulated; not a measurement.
{"formula": "YCrF5", "space_group": "P2_1/c", "property": "refractive index and optical absorption", "method": {"name": "r²SCAN+U by independent particles, moved to HSE06's gap, without excitons, local fields, phonons or spin–orbit coupling", "program": "dft", "known_error": "We have no test on magnets, and in our tests on 54 other crystals with direct gaps over 1.2 eV, it missed the refractive index measured below the gap by 3% on average."}, "notes": ["In a magnet one shift for all transitions is crude, and those within an ion's own shell, which colour many such crystals, are missing.", "The onsets share the error of HSE06's gap. In our tests on 44 magnetic insulators of 3d metals, HSE06 missed the measured gap, mostly an edge of absorption, by 0.7 eV on average, and was usually too wide.", "The remaining notes are on the crystal's structure and ground state.", "In our tests on five chlorides and bromides, the gap in r²SCAN with a U was up to 1.5 eV too narrow. We have tested no fluoride, whose gap may be several eV too narrow.", "r²SCAN+U can choose the wrong magnetic order, or give one to a crystal that really has none."], "caution": "Some of these results are doubtful; see the notes after them.", "structure": {"cell": {"a": 5.675, "b": 10.336, "c": 8.46, "beta": 105.04}, "sites": [["Y", "4e", 0.0722, 0.2406, 0.3591], ["Cr", "4e", 0.4948, 0.5043, 0.7056], ["F", "4e", 0.1072, 0.2023, 0.6166], ["F", "4e", 0.2079, 0.6001, 0.2343], ["F", "4e", 0.2072, 0.6159, 0.6515], ["F", "4e", 0.35, 0.0989, 0.3503], ["F", "4e", 0.3565, 0.1096, 0.9416]], "relaxed_in": "r²SCAN+U (U = 1 eV on Cr)", "starting_structure": "a calculated one from the Alexandria database"}, "values": {"refractive_index_at_long_wavelengths": 1.43, "electronic_permittivity": 2.05, "refractive_index_at_589_nm": 1.44, "birefringence_at_long_wavelengths": 0.008, "birefringence_at_589_nm": 0.008, "abbe_number": 68, "onset_of_direct_absorption_at_1_per_μm_eV": 4.78, "onset_above_band_gap_eV": 0.41, "onset_of_direct_absorption_at_10_per_μm_eV": 7.34, "direct_absorption_at_589_nm_per_μm": 0, "efficiency_of_an_ideal_solar_cell_0.5_μm_thick_by_direct_absorption_percent": 0.0}, "ground_state": {"method": "r²SCAN+U", "program": "dft", "energy_above_hull_meV_per_atom": 94, "magnetic_order": "ferromagnetic", "kind_of_order_is_decided_in_this_method": false}, "notes_on_the_results": {"notes": ["Every transition is moved up by 1.57 eV, which makes the least direct gap 4.67 eV, as in HSE06. The band gap in HSE06 is 4.37 eV, and without a phonon or the flip of a spin nothing is absorbed between the two.", "The transition across r²SCAN+U's least direct gap, at Γ, is forbidden or nearly so: its Kane energy 2|p|²/m is under 0.01 eV. No transition at that point up to 3.0 eV higher has a mean Kane energy of 1 eV.", "Some polarisation reaches 1 per μm at 4.74 eV, but from 5.02 to 5.32 eV none does, and only at 5.35 eV do they all. The first polarisation lies perpendicular to the ab plane and the last at 22° from c, 34° apart. In between, the strongest absorption falls back to 0.01 per μm, at 5.10 eV.", "Up to 12 eV, the mean ε₂, smoothed by 0.1 eV, has peaks of 0.51 at 7.5 eV and 2.7 at 11.7 eV.", "A weaker band lies below the main absorption, and the onset at 1 per μm may be either's.", "The remaining notes are on the crystal's structure and ground state.", "The lowest calculated mixture of competing phases rests on the fitted energy of Cr, with which that metal's compounds are usually off by 0.1 eV for each of its atoms, and seldom by over 0.3. Alloys and other metal-rich compounds of Cr are left out in r²SCAN+U, and one of them might lower the mixture.", "The magnetic order is undecided, since the lowest states are too close to rank with confidence.", "The gap depends on the order: in r²SCAN+U and on the same k-points, another state, with opposed spins and no net moment, has a gap that is 0.15 eV wider."]}, "run_times": {"this_property": ["HSE06 single point with band energies (28 atoms, 12 k-points, bands at 6 k-points, spin-polarised): 60 s on 16 vCPUs (AMD EPYC).", "r²SCAN+U single point with independent-particle optics (28 atoms, 90 k-points, 264 bands, k·p interpolation between the k-points, spin-polarised): 2.0 min on 16 vCPUs (AMD EPYC).", "r²SCAN+U single point with independent-particle optics (28 atoms, 90 k-points, 1 k-point for the optics, 88 empty bands, spin-polarised): 92 s on 16 vCPUs (AMD EPYC).", "Together these used 72 vCPU-minutes."]}}